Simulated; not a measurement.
{"formula": "Cs2Hg3I8", "space_group": "Cm", "property": "the band gap in LAK, TASK, mTASK or HLE17, semilocal stand-ins for a hybrid", "method": {"name": "a meta-GGA made for gaps, starting from the crystal as relaxed in r²SCAN+rVV10", "program": "VASP 6.6.1", "settings": {"functional": "LAK"}, "run_in": "LAK", "in_general": "Each meta-GGA is self-consistent on the ground state's structure and magnetic order, without spin–orbit coupling. Against measured gaps, our mean signed errors for s–p semiconductors and for insulators over 4.5 eV were: TASK +0.1 and −0.5 eV, mTASK +0.4 and +0.5, LAK −0.2 and −2.4, HLE17 −0.3 and −1.7, and r²SCAN −0.6 and −2.5. All were low for oxides with empty d shells, and TASK averaged −0.7 in oxides and fluorides. VASP gives the levels, and our own scripts find the band edges. Any check in GPAW calls Libxc through a wrapper of our own for LAK and HLE17, and makes some of its PAW files afresh."}, "structure": {"cell": {"a": 7.37, "b": 21.858, "c": 7.665, "beta": 110.16}, "sites": [["Cs", "4b", 0, 0.1309, 0], ["Hg", "2a", 0.2257, 0, 0.5516], ["Hg", "4b", 0.3784, 0.1942, 0.6405], ["I", "2a", 0.3204, 0, 0.9272], ["I", "2a", 0.8759, 0, 0.2753], ["I", "4b", 0.0101, 0.3067, 1.0202], ["I", "4b", 0.4606, 0.3086, 0.4961], ["I", "4b", 0.4777, 0.0943, 0.4646]], "relaxed_in": "r²SCAN+rVV10", "starting_structure": "a calculated one from the Materials Project"}, "values": {"band_gap_in_LAK_in_eV": 2.14, "excess_of_the_least_direct_gap_over_the_band_gap_in_LAK_in_eV": 0}, "notes_on_the_results": {"notes": ["Band gap in LAK, by VASP, on the structure that r²SCAN+rVV10 gave: 2.14 eV, direct, at Γ.", "Band gap in r²SCAN+rVV10 itself, by our DFT code in the ground state: 2.03 eV, direct, at Γ."]}, "run_times": {"this_calculation": ["VASP, LAK ground state and band-edge search (13 atoms, 20 k-points): 8.9 min on 16 vCPUs (AMD EPYC)."]}}